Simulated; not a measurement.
{"reaction": "CuCl(C2H4) → CuCl + C2H4", "what": "Loss of C2H4 from chloro(ethylene)copper as a neutral molecule, in the gas", "ligands": {"C2H4": "ethylene"}, "about": "Each species is calculated as one uncharged molecule in vacuum, in its lowest form found, whatever its form in a real solid, liquid or vapour. Molecules are chosen to fill series, and some have never been made.", "series": ["Loss of C2H4 from MCl(C2H4) as a neutral molecule, in the gas", "Loss of L from CuClL as a neutral molecule, in the gas", "Loss of C2H4 from Cu(C2H4)Z as a neutral molecule, in the gas"], "method": {"program": "The DFT code, in Gaussian basis sets, with all electrons and scalar relativity (X2C).", "structures": "Shapes, conformers and spins were searched with the learned potential OrbMol-v2. The lowest few of each spin were then relaxed in PBE0-D3(BJ), which also gave the harmonic vibrations. That used x2c-TZVPPall on C and H, and the energies' basis on other atoms.", "energies": "Single points on those structures, each with a search for lower electronic states, in x2c-TZVPPall (quadruple zeta from K on) with added diffuse functions, and with no counterpoise correction. Open shells are unrestricted, and so is a singlet where that lowers it. Each species has the spin that is lowest in ωB97M-V, which is the main method. ωB97M(2) is a double hybrid. Its second-order term can fail badly for a partly filled d shell, above all in the first row.", "CCSD(T)": "On restricted Hartree–Fock orbitals, in x2c-TZVPPall, plus MP2's change on going to x2c-QZVPPall with added diffuse functions. Hf to Hg instead have cc-pwCVTZ-PP and cc-pwCVQZ-PP, with core potentials. The valence is correlated, with any shells just under it, and the rest is frozen. It isn't extrapolated to a complete basis.", "thermal_terms": "An ideal gas at 1 bar, of rigid rotors with PBE0-D3(BJ)'s unscaled harmonic vibrations. The entropy of modes under about 100 cm⁻¹ is damped by Grimme's formula. Only one conformer counts, so entropies and free energies of floppy molecules are rough. All the methods share these terms, and the spin–orbit shift.", "charges_and_bond_orders": "Intrinsic charges and spin populations come from the DFT code's own form of intrinsic atomic orbitals, and bond orders are Wiberg–Mayer indices in similar orbitals.", "spin_orbit_coupling": "Only degenerate radicals' first-order lowering is counted, from their PBE0 orbitals, or for a free atom from the DFT code's built-in PBE atom."}, "check_against_measurements": "On 25 measured binding enthalpies of neutral ligands (mostly CO on transition metals, and amines and ethers on group 13), ωB97M-V is off by a mean of 13 kJ/mol (12%), and misses the marks that were set beforehand. Its changes between like molecules are 52% off, and 23 of the 27 clear ones have the right sign. The other methods' mean errors are PBE0-D3(BJ) 14% (a miss), r²SCAN-D4 17% (a miss), ωB97M(2) 27% (a miss), CCSD(T) 9.9% on 18. CCSD(T)'s leaves out 2 cases with a free Cu atom or opposed spins, withheld by a rule made after this check showed that such values can be far off.", "check_of_the_search": "Of 139 random reactions that were searched again, with 2.5 times the effort and other random starts, 0 of 263 species and 2 of 32 saddles came out over 4 kJ/mol lower. The largest fall in a barrier was 41 kJ/mol (13%). The reaction enthalpies moved by a mean of 0.1 kJ/mol (0.04%). That leaves out 1 whose repeat hadn't ended.", "doubts": ["Some of these results are doubtful; see the notes after them."], "products_less_reactants": {"enthalpy_at_298_K_kJ_per_mol": {"ωB97M-V": 150.4, "PBE0-D3(BJ)": 164.3, "r²SCAN-D4": 198.6, "ωB97M(2)": 183.7, "CCSD(T)": 177.5}, "agreement": "The 5 values agree on its sign. They span 48 kJ/mol, or 32% of ωB97M-V's.", "its_parts_kJ_per_mol": {"ωB97M-V electronic energy": 155.1, "spin–orbit shift": 0.0, "PBE0-D3(BJ) zero-point energy": -7.1, "heating to 298 K": 2.4}, "PBE0-D3(BJ)_entropy_at_298_K_J_per_mol_K": 141, "ωB97M-V_Gibbs_energy_at_1_bar_kJ_per_mol": {"298 K": 108, "500 K": 79, "700 K": 51}, "D3(BJ)_dispersion's_part_of_PBE0's_value_kJ_per_mol": 6.2}, "the_broken_bond_in_PBE0-D3(BJ)": {"ligand": "C2H4", "binds": "by 2 of its 2 possible donor atoms", "distances_Å": {"Cu–C": [2.012, 2.012]}, "sum_of_those_bonds'_orders": 0.68, "ligand's_intrinsic_charge_e": -0.06, "ligand's_Bader_charge_e": 0.05, "electronic_energy_to_part_the_unrelaxed_fragments_kJ_per_mol": 181, "their_relaxation_afterwards_kJ_per_mol": {"the rest": 0, "the ligand": -12}}, "ceilings_on_the_rate": {"method": "A rough ceiling, as no path was searched: the equilibrium constant, times the rate at which the two products would rejoin if every collision of hard spheres 5 Å across did so, and at most kT/h. A barrier to rejoining, a change of spin or the need to line up makes the real rate lower, perhaps by powers of ten. It's the forward rate alone, in the high-pressure limit, so a small molecule at a reactor's pressure can be far slower, and a surface far faster. The rates aren't checked against measurements, and an error of 10 kJ/mol changes one 8-fold at 300 °C. The methods share their entropies, whose error can be tenfold too, and isn't in the spread.", "200 °C": {"log10_of_the_rate_per_s": {"ωB97M-V": 0.7, "PBE0-D3(BJ)": -0.8, "r²SCAN-D4": -4.6, "ωB97M(2)": -2.9, "CCSD(T)": -2.3}, "spread_across_methods_in_powers_of_ten": 5.3, "in_ωB97M-V": {"set_by": "the products' parting", "ΔH_kJ_per_mol": 149, "log10_of_the_prefactor_of_exp(−ΔH/RT)_per_s": 17.2}}, "300 °C": {"log10_of_the_rate_per_s": {"ωB97M-V": 3.6, "PBE0-D3(BJ)": 2.3, "r²SCAN-D4": -0.8, "ωB97M(2)": 0.6, "CCSD(T)": 1.1}, "spread_across_methods_in_powers_of_ten": 4.4, "in_ωB97M-V": {"set_by": "the products' parting", "ΔH_kJ_per_mol": 148, "log10_of_the_prefactor_of_exp(−ΔH/RT)_per_s": 17.1}}, "400 °C": {"log10_of_the_rate_per_s": {"ωB97M-V": 5.6, "PBE0-D3(BJ)": 4.5, "r²SCAN-D4": 1.9, "ωB97M(2)": 3.0, "CCSD(T)": 3.5}, "spread_across_methods_in_powers_of_ten": 3.7, "in_ωB97M-V": {"set_by": "the products' parting", "ΔH_kJ_per_mol": 147, "log10_of_the_prefactor_of_exp(−ΔH/RT)_per_s": 17.0}}}, "species": [{"species": "CuCl(C2H4)", "name": "chloro(ethylene)copper", "formula": "C2H4ClCu", "spin": "singlet", "starts_relaxed": {"by the learned potential": 40, "by DFT, until clearly higher": 3}, "in_PBE0-D3(BJ)": {"bonds_to_the_centre": [{"ligand": "Cl", "count": 1, "distances_Å": {"Cu–Cl": 2.069}, "bond_order": 0.54, "relaxed_force_constant_N_per_m": 229, "ligand's_intrinsic_charge_e": -0.67}, {"ligand": "C2H4", "count": 1, "binds": "by 2 of its 2 possible donor atoms", "distances_Å": {"Cu–C": [2.012, 2.012]}, "sum_of_those_bonds'_orders": 0.68, "ligand's_intrinsic_charge_e": -0.06}], "angles_degrees": {"C2H4–Cu–Cl": [180]}, "centre's_charge_e": {"intrinsic": 0.73, "Bader": 0.59}, "dipole_moment_D": 5.9, "highest_filled_level_eV": -7.4, "orbital_gap_eV": 5.39, "zero_point_energy_kJ_per_mol": 143.8, "entropy_at_298_K_J_per_mol_K": 315, "strongest_harmonic_infrared_bands_[cm⁻¹,km/mol]": [[333, 36], [989, 20], [1318, 12], [1462, 10], [1595, 5]], "atoms_Å": "Cu 0.000 0.000 0.000; Cl 1.108 -1.044 1.402; C -0.941 0.439 -1.723; C -1.087 1.471 -0.839; H -1.710 -0.318 -1.835; H -0.166 0.454 -2.482; H -1.974 1.562 -0.222; H -0.430 2.334 -0.870"}}, {"species": "CuCl", "name": "copper monochloride", "formula": "ClCu", "spin": "singlet", "spins_tried": ["singlet", "triplet"], "starts_relaxed": {"by the learned potential": 14, "by DFT, until clearly higher": 2}, "in_PBE0-D3(BJ)": {"bonds_to_the_centre": [{"ligand": "Cl", "count": 1, "distances_Å": {"Cu–Cl": 2.05}, "bond_order": 0.71, "relaxed_force_constant_N_per_m": 229, "ligand's_intrinsic_charge_e": -0.6}], "centre's_charge_e": {"intrinsic": 0.6, "Bader": 0.56}, "dipole_moment_D": 4.89, "highest_filled_level_eV": -7.52, "orbital_gap_eV": 4.52, "zero_point_energy_kJ_per_mol": 2.5, "entropy_at_298_K_J_per_mol_K": 237, "strongest_harmonic_infrared_bands_[cm⁻¹,km/mol]": [[414, 19]], "atoms_Å": "Cu 0.000 0.000 0.000; Cl -1.298 -1.571 -0.228"}}, {"species": "C2H4", "name": "ethylene", "formula": "C2H4", "smiles": "C=C", "spin": "singlet"}], "notes_on_the_results": {"doubts": ["ωB97M-V's reaction energy is 27 kJ/mol below CCSD(T)'s 182 (both electronic), so the main value is unsure."]}, "run_times": ["search over shapes, conformers and spins, with the learned potential OrbMol-v2, 3 runs (2 to 8 atoms): 14 to 43 s each on 4 vCPUs (AMD EPYC).", "PBE0-D3(BJ) relaxations and vibrations, in the DFT code, 3 runs (2 to 8 atoms): 10 to 302 s each on 4 vCPUs (AMD EPYC).", "single points in four functionals, with PBE0's charges and bond orders, in the DFT code, 3 runs (2 to 8 atoms): 17 to 79 s each on 4 vCPUs (AMD EPYC).", "CCSD(T) in a triple-zeta basis, and MP2 in a quadruple-zeta one, in the DFT code (8 atoms): 52 s on 8 vCPUs (AMD EPYC).", "CCSD(T) in a triple-zeta basis, and MP2 in a quadruple-zeta one, in the DFT code, 2 runs (2 to 6 atoms): 5 to 8 s each on 4 vCPUs (AMD EPYC).", "PBE0-D3(BJ) single points of the two unrelaxed fragments, in the DFT code (2 atoms): 15 s on 4 vCPUs (AMD EPYC)."]}